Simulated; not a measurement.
{"material": "amorphous SiO₂/largely crystalline HfO₂ with an oxide layer of 50% Al and 50% Ce, at 10.9×10¹⁴ cations/cm²", "family": "thinner and thicker dipole layers between amorphous silica and largely crystalline hafnia", "design": {"dopant": "Al", "codopant": "Ce", "share": 50, "cations": 12}, "added_cations_1e14_per_cm2": {"Al": 5.44, "Ce": 5.44}, "method": "Learned potentials made this structure. NEP89 quenched the two films, and PET-MAD relaxed them, and then, with every mass set to 25 u, melted the middle of the stack at 5000 K, held it at 3200 K for 4.5 ps, cooled it to 1400 K in 9 ps and then to 100 K, and relaxed it. r²SCAN at 500 eV (PAW, Γ point, dipole correction) then relaxed it for up to 12 steps, towards 0.12 eV/Å. Atoms tagged 0 stayed where the potentials put them, and those tagged 2 moved as one body. The undoped stacks' and crystalline oxides' values were calculated beforehand in the DFT code, with the same PAW files. A threshold shift is the vacuum step of a blank, which is the same stack with a layer of HfO₂, less this stack's. The blank's layer has as many cations as this one. What HSE06 adds to the blank is taken from a blank with eight. No cell was tested for whether bonds still join the silica to the hafnia.", "check_against_measurements": "At this dose the method failed its check. With La, Al and Y, mean shifts from the blank were 0.37 V off, where predicting no shift gives 0.29, though the three came out in the measured order. From the stack with no layer, which wasn't the check's zero, they were 0.20 V off. The measured values were interpolated or scaled from other doses, and the other elements and quantities are unchecked at this one. Measured with Al alone, in other stacks: +40 mV for each 10¹⁴/cm² (Suarez-Segovia et al., IEEE Electron Device Letters), and +0.12 V for 0.56 nm of its oxide (Zheng et al., IEEE Transactions on Electron Devices, 2022). No measured shift was compared for Ce.", "limits": "There is no silicon channel, gate metal or fixed charge, and the layer was put at the interface by hand. The potentials have no explicit long-range electrostatics. PET-MAD's energies favour large dipoles more than r²SCAN's do, so it probably exaggerates differences between layers. The slab's free faces can set its gap. The melt's height is fixed by an assumed volume for each oxide, which the added thickness mostly repeats.", "note": "This is one small glass. Its step scatters from glass to glass by 0.6 to 1.2 V, depending on the layer, so only the mean of many is a prediction. A state's shares are as the DFT code divides it among the atoms, and another division would give other shares.", "zero_of_the_shifts": "The blank only adds HfO₂ to HfO₂, which should shift nothing, yet its vacuum step lies 0.41 ± 0.05 V from that of the stack with no layer, for an unknown cause. So the zero of these shifts is unsure by about that much, and those from the blank were mostly more negative than the measured ones.", "threshold_shift_of_all_cells_V": {"mean": -0.475, "standard_error": 0.065, "cells": 122, "mean_from_the_stack_with_no_layer": -0.058}, "r2SCAN": {"vacuum_step_hafnia_less_silica_eV": -1.166, "slab_gap_eV": 1.276, "highest_filled_state_shares": {"O": 0.92, "Si": 0.0, "Hf": 0.0, "Ce": 0.03, "Al": 0.04}, "lowest_empty_state_shares": {"O": 0.05, "Si": 0.0, "Hf": 0.0, "Ce": 0.94, "Al": 0.0}, "threshold_shift_V": -0.548, "largest_force_left_eV_per_angstrom": 0.085, "dopants": {"Al": {"effective_coordination_number": 4.25, "oxygen_bond_angstrom": 1.78, "share_of_its_oxygens_on_Si": 0.3, "share_of_its_oxygens_on_Hf": 0.52}, "Ce": {"effective_coordination_number": 4.4, "oxygen_bond_angstrom": 2.178, "share_of_its_oxygens_on_Si": 0.31, "share_of_its_oxygens_on_Hf": 0.46}}, "Si_O_Si_bridges": 40, "oxygens_on_one_Si": 16, "O_O_bonds": 0}, "structure_from_the_learned_potentials": {"cell_angstrom": [10.5, 10.5, 30.0], "elements": "O Si Si O O Si Si O O Si O O O O O O Si Si O O O O O Si O O O O O Si O O Si Si Si O O O O O Si O Si O O Si O Si O O O O O O Si Si Si O Si O Si O O O O O Si Si Si O O O O O O O Hf O O Hf Hf O Hf O Hf O O Hf O O O Hf O O Hf O Hf O O Hf O O O O Hf O O O Hf Hf O O O Hf O Hf O Hf O O O Hf O Hf O Hf O O O Hf O O Hf O O Hf O Hf O O O Hf O O O O Ce O O O Al Ce Al O O Al Al Ce O Al Al Ce O O O O O O O O O O Ce O O Ce O", "tags": "011101101001001000001100111100000101100011010011010001100011010011011000122121121211212112122221111211222212211222212111211221121211122122112122111111111111111111111111111111111", "positions_angstrom": [[3.617, 1.126, 7.312], [1.554, 1.235, 10.617], [7.558, 0.522, 11.513], [8.202, 1.123, 10.168], [2.63, 7.328, 5.486], [8.673, 4.852, 12.524], [5.437, 9.207, 12.112], [6.095, 4.151, 5.723], [4.998, 0.538, 14.858], [1.507, 3.139, 6.108], [9.418, 0.23, 5.939], [2.15, 8.19, 10.036], [2.141, 4.634, 5.869], [0.182, 6.115, 5.931], [6.072, 3.067, 10.145], [10.441, 2.784, 5.776], [6.279, 2.517, 5.913], [1.749, 6.162, 6.262], [7.219, 9.412, 6.791], [8.988, 1.961, 7.862], [4.974, 7.746, 11.288], [9.874, 3.861, 12.998], [2.459, 2.173, 5.212], [8.832, 9.543, 6.892], [6.28, 8.826, 13.47], [2.089, 5.093, 12.597], [9.049, 5.484, 11.054], [0.215, 8.159, 11.754], [9.32, 8.074, 6.496], [2.61, 7.685, 8.581], [4.846, 8.746, 6.252], [6.202, 2.205, 7.512], [6.778, 5.261, 6.713], [8.076, 1.24, 16.034], [9.443, 6.507, 6.867], [0.265, 1.192, 9.668], [6.691, 1.673, 12.254], [1.699, 2.822, 7.703], [9.465, 6.393, 8.499], [7.808, 2.2, 5.461], [1.674, 8.738, 11.475], [0.219, 8.497, 14.516], [3.26, 8.761, 6.029], [2.456, 8.197, 12.841], [5.09, 1.649, 5.196], [9.194, 1.832, 6.238], [6.522, 9.851, 11.092], [1.828, 8.782, 14.3], [9.324, 9.931, 8.391], [8.458, 7.961, 10.688], [3.969, 6.852, 8.895], [2.619, 8.9, 7.507], [6.53, 4.688, 8.213], [4.222, 3.1, 15.581], [6.141, 3.114, 11.773], [3.077, 2.262, 8.339], [6.088, 8.315, 7.158], [6.265, 6.781, 6.668], [8.444, 6.542, 9.939], [2.873, 1.458, 9.703], [3.602, 1.123, 5.681], [4.249, 10.241, 12.35], [8.343, 5.433, 6.368], [1.749, 6.509, 7.869], [1.226, 9.909, 17.596], [9.72, 0.893, 16.276], [5.746, 3.326, 8.59], [9.324, 0.915, 9.05], [5.402, 7.232, 9.758], [5.972, 8.356, 8.791], [3.092, 10.142, 5.179], [4.138, 3.494, 8.439], [9.364, 9.717, 21.001], [0.261, 7.942, 22.798], [0.309, 9.693, 24.753], [3.91, 6.082, 17.282], [1.675, 9.692, 23.278], [1.299, 1.188, 19.249], [7.394, 10.31, 15.867], [6.924, 2.685, 23.296], [0.056, 7.891, 20.662], [5.513, 0.94, 22.808], [7.88, 2.622, 19.234], [3.803, 0.963, 19.168], [9.516, 4.436, 24.388], [5.276, 8.402, 16.098], [8.368, 9.689, 24.818], [0.021, 4.515, 20.671], [6.568, 6.162, 21.09], [8.035, 4.435, 23.01], [7.059, 5.263, 16.411], [6.924, 6.186, 23.296], [3.111, 9.69, 24.812], [8.37, 6.189, 24.818], [1.675, 2.691, 23.275], [9.342, 6.21, 20.547], [5.243, 7.891, 20.623], [1.432, 7.846, 19.171], [4.007, 4.116, 18.932], [6.927, 9.687, 23.292], [1.414, 9.71, 21.052], [6.663, 9.641, 21.183], [5.554, 2.685, 24.768], [5.508, 4.435, 22.81], [1.674, 6.192, 23.278], [2.79, 7.942, 22.994], [1.1, 6.014, 17.418], [8.039, 7.937, 23.004], [9.514, 7.938, 24.388], [5.357, 4.44, 20.652], [9.33, 8.248, 18.903], [5.51, 7.931, 22.809], [8.369, 2.685, 24.821], [9.516, 0.938, 24.387], [5.555, 6.184, 24.769], [2.655, 9.691, 19.403], [0.258, 4.44, 22.796], [5.254, 0.905, 20.712], [8.707, 10.419, 12.481], [6.693, 8.075, 19.144], [0.311, 2.691, 24.754], [2.743, 2.678, 19.647], [6.685, 2.718, 21.064], [4.257, 4.439, 24.39], [5.553, 9.688, 24.759], [2.811, 6.186, 18.941], [1.433, 4.334, 19.18], [2.792, 0.939, 22.992], [6.655, 4.322, 19.016], [4.257, 7.938, 24.39], [3.85, 8.087, 19.042], [4.091, 6.108, 20.584], [10.464, 0.991, 20.754], [2.788, 4.444, 22.994], [0.31, 6.189, 24.754], [7.942, 9.705, 19.573], [0.263, 0.945, 22.796], [4.258, 0.938, 24.388], [4.487, 6.019, 14.682], [1.388, 2.728, 21.214], [8.041, 0.938, 23.001], [10.262, 2.68, 15.2], [3.112, 2.69, 24.805], [3.112, 6.192, 24.809], [1.31, 6.17, 21.156], [8.348, 2.211, 14.751], [8.959, 8.356, 12.772], [8.547, 5.983, 13.743], [1.659, 10.348, 11.434], [7.525, 2.251, 17.214], [8.542, 5.644, 15.536], [7.951, 6.294, 18.722], [0.307, 4.398, 17.581], [6.738, 6.291, 9.963], [8.974, 6.969, 16.626], [5.982, 9.591, 15.127], [0.288, 0.975, 17.728], [3.585, 1.344, 13.788], [9.86, 4.502, 15.928], [1.116, 3.652, 12.734], [4.073, 7.238, 15.963], [0.365, 8.001, 16.954], [1.466, 2.735, 14.203], [2.168, 10.349, 14.411], [4.148, 2.69, 21.066], [4.145, 9.675, 20.926], [7.193, 4.227, 12.329], [9.303, 0.831, 18.924], [4.708, 3.468, 12.438], [6.731, 0.861, 19.309], [2.473, 7.9, 15.52], [9.359, 2.72, 20.732], [3.989, 5.653, 12.809], [0.69, 2.685, 17.123], [9.364, 4.336, 18.715], [5.275, 4.146, 16.768], [1.55, 2.466, 11.598]]}, "structure_after_r2SCAN": {"cell_angstrom": [10.5, 10.5, 30.0], "elements": "O Si Si O O Si Si O O Si O O O O O O Si Si O O O O O Si O O O O O Si O O Si Si Si O O O O O Si O Si O O Si O Si O O O O O O Si Si Si O Si O Si O O O O O Si Si Si O O O O O O O Hf O O Hf Hf O Hf O Hf O O Hf O O O Hf O O Hf O Hf O O Hf O O O O Hf O O O Hf Hf O O O Hf O Hf O Hf O O O Hf O Hf O Hf O O O Hf O O Hf O O Hf O Hf O O O Hf O O O O Ce O O O Al Ce Al O O Al Al Ce O Al Al Ce O O O O O O O O O O Ce O O Ce O", "tags": "011101101001001000001100111100000101100011010011010001100011010011011000122121121211212112122221111211222212211222212111211221121211122122112122111111111111111111111111111111111", "positions_angstrom": [[3.617, 1.126, 7.312], [1.577, 1.303, 10.531], [7.532, 0.52, 11.529], [8.285, 1.136, 10.238], [2.63, 7.328, 5.486], [8.588, 4.708, 12.379], [5.49, 9.094, 12.049], [6.095, 4.151, 5.723], [4.797, 0.205, 14.915], [1.507, 3.139, 6.108], [9.418, 0.23, 5.939], [2.132, 8.257, 10.017], [2.141, 4.634, 5.869], [0.182, 6.115, 5.931], [6.109, 3.008, 10.101], [10.441, 2.784, 5.776], [6.279, 2.517, 5.913], [1.749, 6.162, 6.262], [7.219, 9.412, 6.791], [8.988, 1.961, 7.862], [4.988, 7.676, 11.235], [9.73, 3.659, 12.876], [2.459, 2.173, 5.212], [8.832, 9.543, 6.892], [6.296, 8.664, 13.404], [1.835, 5.094, 12.619], [8.994, 5.214, 10.88], [0.126, 8.636, 11.681], [9.32, 8.074, 6.496], [2.61, 7.685, 8.581], [4.846, 8.746, 6.252], [6.202, 2.205, 7.512], [6.778, 5.261, 6.713], [7.913, 1.027, 15.79], [9.443, 6.507, 6.867], [0.345, 1.026, 9.56], [6.504, 1.595, 12.192], [1.699, 2.822, 7.703], [9.465, 6.393, 8.499], [7.808, 2.2, 5.461], [1.667, 8.905, 11.428], [0.16, 8.247, 14.419], [3.26, 8.761, 6.029], [2.362, 8.118, 12.723], [5.09, 1.649, 5.196], [9.194, 1.832, 6.238], [6.605, 9.764, 11.071], [1.762, 8.601, 14.22], [9.324, 9.931, 8.391], [8.503, 7.736, 10.794], [3.969, 6.852, 8.895], [2.619, 8.9, 7.507], [6.53, 4.688, 8.213], [4.133, 2.877, 15.184], [6.03, 3.06, 11.711], [3.077, 2.262, 8.339], [6.088, 8.315, 7.158], [6.265, 6.781, 6.668], [8.441, 6.411, 9.9], [2.954, 1.453, 9.702], [3.602, 1.123, 5.681], [4.283, 10.081, 12.301], [8.343, 5.433, 6.368], [1.749, 6.509, 7.869], [1.042, 9.629, 17.297], [9.556, 0.676, 15.978], [5.746, 3.326, 8.59], [9.342, 0.907, 9.049], [5.417, 7.201, 9.713], [5.972, 8.356, 8.791], [3.092, 10.142, 5.179], [4.138, 3.494, 8.439], [9.105, 9.425, 20.693], [-0.022, 7.632, 22.475], [0.027, 9.384, 24.43], [3.865, 5.722, 16.964], [1.393, 9.382, 22.955], [1.096, 0.887, 18.948], [7.314, 10.052, 15.714], [6.642, 2.375, 22.974], [-0.169, 7.589, 20.35], [5.23, 0.63, 22.485], [7.674, 2.319, 18.974], [3.602, 0.648, 18.831], [9.233, 4.126, 24.066], [5.286, 8.063, 15.996], [8.086, 9.379, 24.496], [-0.187, 4.209, 20.357], [6.318, 5.85, 20.772], [7.753, 4.125, 22.687], [6.918, 4.98, 16.137], [6.642, 5.876, 22.973], [2.828, 9.38, 24.49], [8.087, 5.879, 24.495], [1.392, 2.381, 22.953], [9.104, 5.908, 20.215], [5.013, 7.577, 20.296], [1.242, 7.516, 18.868], [3.834, 3.767, 18.588], [6.645, 9.377, 22.969], [1.16, 9.4, 20.711], [6.399, 9.335, 20.847], [5.272, 2.375, 24.446], [5.226, 4.125, 22.487], [1.392, 5.882, 22.955], [2.508, 7.632, 22.671], [1.018, 5.673, 17.079], [7.756, 7.627, 22.682], [9.232, 7.628, 24.065], [5.126, 4.129, 20.341], [9.141, 7.963, 18.601], [5.227, 7.621, 22.487], [8.086, 2.375, 24.499], [9.234, 0.629, 24.064], [5.272, 5.874, 24.446], [2.444, 9.377, 19.08], [-0.024, 4.13, 22.474], [5.02, 0.586, 20.385], [8.611, 10.464, 12.592], [6.5, 7.747, 18.853], [0.029, 2.381, 24.431], [2.53, 2.363, 19.336], [6.438, 2.41, 20.745], [3.975, 4.129, 24.068], [5.271, 9.378, 24.436], [2.657, 5.858, 18.556], [1.258, 4.039, 18.888], [2.51, 0.63, 22.669], [6.471, 4.032, 18.725], [3.975, 7.628, 24.068], [3.654, 7.771, 18.676], [3.854, 5.786, 20.243], [10.238, 0.68, 20.434], [2.506, 4.134, 22.672], [0.028, 5.879, 24.432], [7.718, 9.399, 19.254], [-0.019, 0.635, 22.474], [3.976, 0.628, 24.066], [4.404, 5.946, 14.313], [1.148, 2.423, 20.888], [7.759, 0.628, 22.679], [10.103, 2.426, 14.89], [2.829, 2.38, 24.482], [2.829, 5.882, 24.487], [1.042, 5.868, 20.853], [8.138, 2.015, 14.522], [8.904, 8.374, 12.79], [8.515, 5.864, 13.558], [1.831, 10.528, 11.5], [7.295, 2.014, 16.952], [8.407, 5.38, 15.293], [7.753, 5.985, 18.421], [0.161, 4.095, 17.289], [6.736, 6.258, 9.917], [8.821, 6.68, 16.391], [5.879, 9.33, 15.053], [0.121, 0.703, 17.42], [3.492, 1.126, 13.752], [9.706, 4.224, 15.674], [0.981, 3.579, 12.594], [4.037, 6.973, 15.742], [0.205, 7.69, 16.733], [1.337, 2.483, 13.913], [2.01, 10.172, 14.369], [3.907, 2.376, 20.757], [3.892, 9.354, 20.592], [7.085, 4.135, 12.307], [9.105, 0.543, 18.596], [4.561, 3.502, 12.213], [6.527, 0.563, 19.005], [2.445, 7.691, 15.385], [9.129, 2.411, 20.442], [3.752, 5.605, 12.51], [0.582, 2.401, 16.809], [9.205, 4.033, 18.413], [5.188, 3.776, 16.546], [1.395, 2.704, 11.221]]}, "run_times": ["melt and quench of 2 cells with the learned potential PET-MAD, 64 runs (177 atoms): 2,208 to 4,843 s each on 4 vCPUs (AMD EPYC, Intel Xeon).", "r²SCAN relaxation, 127 runs (177 atoms): 506 to 12,526 s each on 16 vCPUs (AMD EPYC, Intel Xeon).", "HSE06 single point, 4 runs (177 atoms): 598 to 713 s each on 16 vCPUs (AMD EPYC).", "r²SCAN relaxation, with no result as it passed its time limit: 21,604 s on 16 vCPUs (AMD EPYC)."]}